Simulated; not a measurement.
{"formula": "Zr2AuSb3", "space_group": "P-4m2", "property": "optical response and colour of a metal", "method": {"name": "r²SCAN", "program": "dft", "known_error": "In our tests on 21 metals, its reflectance near 633 nm missed the measured one by 4 percentage points in the median, but by 19 to 28 in copper, TiN and AuAl₂, and in an earlier test by 38 in VN."}, "notes": ["The spectrum is that of independent particles, without local fields or spin–orbit coupling. The free electrons' damping isn't calculated, but taken as 0.1 eV. The transitions between bands are smeared by 0.1 eV, and their lifetimes, which would smooth peaks and dips, are left out.", "A reflectance is a flat surface's at normal incidence, and the colour is that of its mirror reflection in daylight. They and ε are means over polarisations. The film is free-standing and has that mean ε, and the sunlight is AM1.5G. The sphere is far smaller than the wavelength, and a value for a range is a mean over photon energy. The dip is the lowest clear local minimum from 390 to 750 nm, and its place is only rough.", "The lowest plasmon is taken as the first energy at which ε₁ rises through zero with an ε₂ under 2, or under 5 if that zero is sharp. The strongest peak of energy loss can lie far higher. Over 8 eV ε₁ often grazes zero, so the plasmon can be many eV wide, and another zero could have counted. Its energy hasn't been tested against measurement."], "values": {"unscreened_plasma_energy_of_free_electrons_eV": 4.07, "least_unscreened_plasma_energy_over_polarisations_eV": 2.01, "polarisation_of_plasmon_and_onset": "across c", "lowest_plasmon_eV": 16.0, "interband_onset_eV": null, "reflectance_percent": {"450 nm": 45, "550 nm": 42, "633 nm": 50, "650 nm": 52}, "permittivity_at_633_nm": {"ε1": 0.08, "ε2": 16}, "dip_in_reflectance": {"wavelength_nm": 570, "reflectance_percent": 42}, "interband_ε2": {"0.5 eV": 29, "0.75 eV": 33, "1 eV": 27, "1.25 eV": 18, "1.5 eV": 21, "2 eV": 14, "3 eV": 18, "5 eV": 10}, "colour_CIELAB": {"L*": 72, "a*": 5, "b*": -2, "C*": 5}, "sunlight_absorbed_by_an_opaque_piece_percent": 47, "daylight_through_a_10_nm_film_percent": 31, "width_of_hyperbolic_range_eV": 0.0, "absorption_of_a_small_sphere_in_water_um2_per_um3": {"400 to 700 nm": 12, "700 to 1350 nm": 5.6}, "mean_interband_ε2_from_800_to_2500_nm": 25}, "structure": {"cell": {"a": 4.005, "c": 8.648}, "sites": [["Zr", "2g", 0, 0.5, 0.2679], ["Au", "1a", 0, 0, 0], ["Sb", "1b", 0.5, 0.5, 0], ["Sb", "2g", 0, 0.5, 0.6236]], "relaxed_in": "r²SCAN", "starting_structure": "a calculated one, made by putting other elements into a structure from the Materials Project or the Crystallography Open Database and relaxing it with the learned potential PET-OMat"}, "ground_state": {"method": "r²SCAN", "program": "dft", "energy_above_hull_meV_per_atom": 21, "magnetic_order": "none"}, "notes_on_the_results": {"notes": ["The free electrons' plasma energy is 4.07 eV (4.8 across c and 2.0 along c). The plasmon is given for light polarised across c, where the crystal conducts best. That polarisation's ε₁ first rises through zero at 1.31 eV, but with an ε₂ of 16 that is too damped to count as a plasmon. The lowest zero that is sharp, or has little loss, is the plasmon at 16.00 eV.", "Up to 8 eV, the mean ε₂ of the transitions between bands has local peaks of 25 at 1.7 eV and 21 at 3.2 eV. For light polarised across c, the ε₂ of the transitions between bands is already over 1 at 0.3 eV, the lowest energy that is looked at, so no onset is given. A clear window, in which it stays under 1 just above the plasmon, is looked for only where the plasmon lies under 5 eV.", "At 633 nm, depending on the polarisation, it reflects 49% across c and 51% along c, a contrast of 3 points by the unrounded values.", "Between 0.5 and 5 eV, a small sphere of it in water absorbs with its most prominent peak at 2.04 eV, where its cross-section for each volume is 14 μm² per μm³ and ε is 1.6 + 13i for the polarisation that absorbs most. By 5 eV that cross-section has risen further, to 51. The sphere's plasmon needs ε₁ near −3.5 and a small ε₂.", "From 0.3 eV, the lowest energy that is looked at, to 1.31 eV, ε₁ is negative for one polarisation and positive for another, and that is the widest of several such stretches. But to count as hyperbolic it has to be larger in size than ε₂ in both, and no such range is 0.05 eV wide. Within that stretch it comes nearest at 0.61 eV, where ε is −34 + 38i across c and 26 + 29i along c."]}, "run_times": {"this_property": ["r²SCAN single point with independent-particle optics (6 atoms, 432 k-points, 96 bands, k·p interpolation between the k-points): 69 s on 4 vCPUs (AMD EPYC)."]}}